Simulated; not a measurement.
{"material": "amorphous SiO₂/largely crystalline HfO₂ with an oxide layer of 50% Ce and 50% Nb", "family": "dipole layers between amorphous silica and largely crystalline hafnia", "design": {"dopant": "Nb", "codopant": "Ce", "share": 50}, "added_cations_1e14_per_cm2": {"Ce": 3.63, "Nb": 3.63}, "method": "Learned potentials made this structure. NEP89 quenched the two films, and PET-MAD relaxed them, and then, with every mass set to 25 u, melted the middle of the stack at 5000 K, held it at 3200 K for 4.5 ps, cooled it to 1400 K in 9 ps and then to 100 K, and relaxed it. r²SCAN at 500 eV (PAW, Γ point, dipole correction) then relaxed it for up to 12 steps, towards 0.12 eV/Å. Atoms tagged 0 stayed where the potentials put them, and those tagged 2 moved as one body. The undoped stacks' and crystalline oxides' values were calculated beforehand in the DFT code, with the same PAW files. A threshold shift is the vacuum step of a blank, which is the same stack with a layer of HfO₂, less this stack's.", "check_against_measurements": "This method missed its check: for six elements, differences between mean shifts were 0.32 V off, where 0.25 was allowed and predicting no change gives 0.44. That supports a large change's direction, and not its size. The other quantities are unchecked. No measured shift was compared for Ce. No measured shift was compared for Nb.", "limits": "There is no silicon channel, gate metal or fixed charge, and the layer was put at the interface by hand. The potentials have no explicit long-range electrostatics. PET-MAD's energies favour large dipoles more than r²SCAN's do, so it probably exaggerates differences between layers. The slab's free faces can set its gap. The melt's height is fixed by an assumed volume for each oxide, which the added thickness mostly repeats.", "note": "This is one small glass. Its step scatters from glass to glass by 0.6 to 1.2 V, depending on the layer, so only the mean of many is a prediction. A state's shares are as the DFT code divides it among the atoms, and another division would give other shares.", "zero_of_the_shifts": "The blank only adds HfO₂ to HfO₂, which should shift nothing, yet its vacuum step lies 0.26 ± 0.05 V from that of the stack with no layer, for an unknown cause. So the zero of these shifts is unsure by about that much, and those from the blank were mostly more negative than the measured ones.", "threshold_shift_of_all_cells_V": {"mean": -0.477, "standard_error": 0.052, "cells": 123, "mean_from_the_stack_with_no_layer": -0.204}, "r2SCAN": {"vacuum_step_hafnia_less_silica_eV": -1.572, "slab_gap_eV": 1.915, "highest_filled_state_shares": {"Si": 0.01, "O": 0.91, "Hf": 0.01, "Ce": 0.06, "Nb": 0.01}, "lowest_empty_state_shares": {"Si": 0.0, "O": 0.04, "Hf": 0.0, "Ce": 0.96, "Nb": 0.0}, "threshold_shift_V": -0.033, "largest_force_left_eV_per_angstrom": 0.111, "dopants": {"Ce": {"effective_coordination_number": 5.03, "oxygen_bond_angstrom": 2.22, "share_of_its_oxygens_on_Si": 0.35, "share_of_its_oxygens_on_Hf": 0.4}, "Nb": {"effective_coordination_number": 4.93, "oxygen_bond_angstrom": 1.936, "share_of_its_oxygens_on_Si": 0.2, "share_of_its_oxygens_on_Hf": 0.55}}, "Si_O_Si_bridges": 43, "oxygens_on_one_Si": 10, "O_O_bonds": 0}, "structure_from_the_learned_potentials": {"cell_angstrom": [10.5, 10.5, 30.0], "elements": "Si Si O O Si O O Si O Si Si Si O O O O Si Si O O O O Si O O O O O Si O Si O O O O O Si O Si O Si O O O O O O O O O Si O Si Si Si Si O Si O O O O O Si Si O O O O O O Si O Hf O Hf O O O O O O O O O Hf O Hf Hf O O O O O O Hf Hf O Hf Hf O O O O O O Hf Hf O Hf Hf Hf O O Hf O Hf O O Hf O Hf O O Hf Hf O Hf O O O O O O Hf O O O O Hf O Hf O O O O O O O O Ce Nb O O O O Ce O O O Ce Ce O O Nb O Nb O Nb O", "tags": "01100001000110100010110101011010010101101011100000010111000111101101010122212111112121121221121211112112222111212221222222221211222111221122111111111111111111111111111111", "positions_angstrom": [[4.136, 7.156, 6.467], [0.58, 9.334, 14.625], [7.527, 2.361, 11.17], [8.192, 3.64, 8.785], [0.783, 10.255, 6.119], [3.46, 0.611, 9.151], [5.888, 6.121, 8.686], [4.103, 6.294, 11.756], [10.328, 5.417, 8.064], [1.398, 2.364, 6.612], [1.23, 7.497, 6.038], [6.256, 4.947, 13.442], [9.338, 9.889, 11.771], [1.045, 3.868, 6.188], [2.493, 2.796, 10.147], [9.166, 0.664, 8.984], [3.33, 0.616, 7.544], [4.938, 7.411, 9.082], [5.78, 3.563, 12.766], [4.761, 0.127, 7.004], [4.33, 10.453, 16.71], [5.878, 4.971, 15.004], [5.347, 4.935, 7.664], [3.044, 0.672, 11.814], [4.253, 4.158, 8.573], [9.474, 2.275, 15.297], [7.31, 9.97, 7.22], [1.17, 6.22, 10.074], [10.39, 9.219, 10.696], [4.71, 5.647, 6.348], [8.562, 3.298, 10.317], [0.608, 2.029, 7.994], [0.932, 1.259, 5.484], [0.746, 0.06, 10.086], [3.703, 7.352, 8.026], [3.957, 4.871, 11.048], [5.804, 9.42, 7.288], [4.792, 2.375, 10.544], [8.87, 5.771, 12.17], [8.168, 1.87, 6.838], [0.044, 1.37, 9.393], [9.794, 10.191, 6.715], [5.606, 0.843, 12.776], [1.327, 2.29, 13.126], [2.622, 6.558, 12.364], [0.265, 6.257, 5.595], [1.03, 7.616, 7.668], [5.348, 8.243, 6.22], [2.071, 10.156, 7.137], [5.714, 8.797, 8.792], [7.937, 3.423, 7.212], [10.03, 2.523, 10.451], [8.584, 0.428, 7.462], [3.416, 1.453, 10.49], [3.886, 3.676, 10.045], [1.164, 6.722, 11.647], [6.418, 3.913, 7.035], [10.377, 4.962, 6.502], [2.784, 7.264, 5.61], [4.461, 7.393, 10.616], [0.939, 8.323, 11.556], [8.696, 4.783, 10.906], [4.353, 6.116, 18.873], [0.256, 6.779, 8.832], [2.328, 1.021, 13.226], [8.302, 7.262, 11.994], [2.973, 2.084, 6.914], [9.91, 8.07, 9.539], [0.846, 8.879, 5.268], [10.496, 5.851, 12.402], [8.918, 4.305, 6.257], [6.524, 2.149, 12.487], [3.64, 0.416, 24.668], [10.26, 7.414, 23.205], [6.126, 2.164, 22.904], [8.795, 5.74, 20.438], [6.124, 5.663, 22.912], [4.893, 7.331, 21.07], [8.637, 4.027, 19.142], [6.768, 2.439, 19.703], [5.652, 1.78, 15.612], [2.638, 9.098, 18.709], [0.875, 9.162, 22.912], [2.337, 7.492, 20.769], [0.872, 5.664, 22.918], [1.061, 7.477, 19.233], [3.36, 1.197, 14.438], [2.347, 2.165, 24.296], [3.324, 8.574, 16.676], [8.889, 3.913, 24.673], [8.849, 2.169, 22.709], [1.744, 3.985, 17.215], [4.806, 0.464, 21.102], [3.602, 2.171, 22.712], [6.838, 5.974, 17.547], [10.26, 3.914, 23.202], [3.542, 2.054, 20.611], [1.762, 2.577, 19.81], [0.405, 3.888, 18.976], [8.692, 2.117, 20.414], [6.125, 9.163, 22.909], [4.3, 1.752, 18.764], [10.035, 3.946, 21.041], [3.601, 9.162, 22.716], [3.638, 3.913, 24.671], [8.847, 5.663, 22.716], [2.346, 5.662, 24.301], [3.625, 9.197, 20.558], [7.785, 0.193, 20.124], [9.046, 9.204, 20.599], [2.346, 9.162, 24.3], [1.014, 0.558, 19.214], [8.889, 0.416, 24.663], [8.887, 7.414, 24.675], [7.595, 9.162, 24.297], [10.088, 7.386, 21.09], [10.263, 0.414, 23.196], [6.447, 3.912, 24.722], [3.597, 5.663, 22.715], [7.597, 2.165, 24.293], [3.637, 7.413, 24.67], [5.013, 0.414, 23.198], [6.45, 0.416, 24.722], [1.197, 3.912, 24.728], [3.541, 5.758, 20.684], [7.595, 5.662, 24.3], [5.342, 9.138, 19.466], [6.604, 4.076, 18.525], [1.2, 0.415, 24.723], [1.197, 7.416, 24.732], [6.447, 7.414, 24.725], [10.463, 9.219, 19.126], [2.334, 0.283, 20.704], [1.982, 6.986, 17.508], [5.009, 3.913, 23.197], [8.849, 9.16, 22.714], [4.386, 3.911, 21.004], [2.075, 5.193, 19.423], [0.875, 2.166, 22.909], [5.01, 7.412, 23.199], [7.888, 5.09, 13.3], [6.047, 7.262, 19.154], [6.784, 5.449, 20.073], [4.34, 8.914, 14.758], [10.332, 7.996, 14.116], [9.705, 10.266, 14.745], [1.31, 10.275, 13.477], [7.404, 3.325, 16.85], [10.208, 5.928, 18.958], [10.0, 1.949, 18.894], [9.852, 1.58, 13.363], [3.078, 5.314, 17.506], [3.879, 6.446, 16.088], [4.545, 4.038, 17.479], [7.148, 7.426, 14.951], [7.904, 7.72, 19.812], [6.092, 0.464, 18.675], [7.705, 0.596, 17.212], [7.674, 2.028, 13.672], [5.355, 6.161, 12.775], [8.37, 8.71, 13.572], [3.396, 1.995, 16.704], [10.094, 0.508, 21.068], [6.959, 10.135, 14.764], [5.945, 6.618, 16.014], [1.774, 1.04, 17.448], [5.173, 0.07, 14.631], [5.417, 8.046, 17.266], [7.659, 1.83, 15.83], [1.623, 9.118, 15.805]]}, "structure_after_r2SCAN": {"cell_angstrom": [10.5, 10.5, 30.0], "elements": "Si Si O O Si O O Si O Si Si Si O O O O Si Si O O O O Si O O O O O Si O Si O O O O O Si O Si O Si O O O O O O O O O Si O Si Si Si Si O Si O O O O O Si Si O O O O O O Si O Hf O Hf O O O O O O O O O Hf O Hf Hf O O O O O O Hf Hf O Hf Hf O O O O O O Hf Hf O Hf Hf Hf O O Hf O Hf O O Hf O Hf O O Hf Hf O Hf O O O O O O Hf O O O O Hf O Hf O O O O O O O O Ce Nb O O O O Ce O O O Ce Ce O O Nb O Nb O Nb O", "tags": "01100001000110100010110101011010010101101011100000010111000111101101010122212111112121121221121211112112222111212221222222221211222111221122111111111111111111111111111111", "positions_angstrom": [[4.136, 7.156, 6.467], [1.03, 9.535, 14.742], [7.676, 2.545, 11.194], [8.192, 3.64, 8.785], [0.783, 10.255, 6.119], [3.46, 0.611, 9.151], [5.888, 6.121, 8.686], [4.234, 6.291, 11.775], [10.328, 5.417, 8.064], [1.398, 2.364, 6.612], [1.23, 7.497, 6.038], [6.433, 5.069, 13.489], [9.574, 9.991, 11.795], [1.045, 3.868, 6.188], [2.649, 2.801, 10.274], [9.166, 0.664, 8.984], [3.33, 0.616, 7.544], [4.938, 7.411, 9.082], [5.991, 3.62, 12.923], [4.761, 0.127, 7.004], [4.894, 10.749, 16.731], [6.21, 5.151, 15.078], [5.347, 4.935, 7.664], [3.444, 0.678, 11.841], [4.253, 4.158, 8.573], [9.989, 2.555, 15.238], [7.31, 9.97, 7.22], [1.218, 6.235, 10.053], [10.527, 9.244, 10.677], [4.71, 5.647, 6.348], [8.698, 3.417, 10.292], [0.608, 2.029, 7.994], [0.932, 1.259, 5.484], [0.826, 0.088, 10.035], [3.703, 7.352, 8.026], [4.21, 4.851, 11.089], [5.804, 9.42, 7.288], [4.99, 2.376, 10.415], [9.019, 5.894, 12.12], [8.168, 1.87, 6.838], [0.055, 1.366, 9.374], [9.794, 10.191, 6.715], [6.036, 0.957, 12.856], [1.802, 2.374, 13.116], [2.733, 6.518, 12.336], [0.265, 6.257, 5.595], [1.03, 7.616, 7.668], [5.348, 8.243, 6.22], [2.071, 10.156, 7.137], [5.714, 8.797, 8.792], [7.937, 3.423, 7.212], [10.128, 2.57, 10.412], [8.584, 0.428, 7.462], [3.619, 1.461, 10.475], [4.029, 3.677, 10.07], [1.292, 6.752, 11.618], [6.418, 3.913, 7.035], [10.377, 4.962, 6.502], [2.784, 7.264, 5.61], [4.524, 7.401, 10.632], [1.094, 8.36, 11.529], [8.901, 4.923, 10.822], [5.013, 6.514, 18.909], [0.256, 6.779, 8.832], [2.808, 1.105, 13.268], [8.52, 7.408, 12.0], [2.973, 2.084, 6.914], [9.97, 8.095, 9.566], [0.846, 8.879, 5.268], [10.629, 5.94, 12.437], [8.918, 4.305, 6.257], [6.882, 2.3, 12.601], [4.342, 0.858, 24.686], [10.961, 7.856, 23.222], [6.828, 2.607, 22.922], [9.459, 6.17, 20.462], [6.825, 6.106, 22.929], [5.589, 7.777, 21.077], [9.28, 4.451, 19.168], [7.439, 2.858, 19.804], [6.197, 2.04, 15.637], [3.221, 9.55, 18.774], [1.576, 9.604, 22.93], [3.026, 7.922, 20.815], [1.574, 6.107, 22.935], [1.694, 7.919, 19.329], [3.846, 1.373, 14.458], [3.048, 2.607, 24.314], [3.856, 8.911, 16.716], [9.59, 4.355, 24.69], [9.551, 2.612, 22.726], [2.322, 4.386, 17.262], [5.508, 0.895, 21.092], [4.304, 2.613, 22.73], [7.483, 6.303, 17.571], [10.961, 4.356, 23.219], [4.224, 2.488, 20.626], [2.451, 2.978, 19.817], [1.063, 4.299, 19.015], [9.379, 2.553, 20.477], [6.826, 9.605, 22.927], [4.969, 2.152, 18.755], [10.698, 4.37, 21.066], [4.302, 9.604, 22.733], [4.339, 4.356, 24.688], [9.548, 6.105, 22.734], [3.047, 6.105, 24.319], [4.296, 9.621, 20.57], [8.454, 0.63, 20.175], [9.695, 9.636, 20.623], [3.047, 9.605, 24.317], [1.695, 0.964, 19.264], [9.59, 0.859, 24.68], [9.588, 7.856, 24.692], [8.296, 9.604, 24.315], [10.766, 7.824, 21.105], [10.964, 0.856, 23.213], [7.149, 4.355, 24.74], [4.299, 6.105, 22.732], [8.298, 2.607, 24.31], [4.338, 7.855, 24.687], [5.714, 0.857, 23.216], [7.151, 0.858, 24.74], [1.899, 4.354, 24.746], [4.217, 6.186, 20.712], [8.296, 6.105, 24.317], [5.965, 9.554, 19.396], [7.255, 4.475, 18.618], [1.901, 0.857, 24.74], [1.898, 7.858, 24.75], [7.148, 7.857, 24.742], [11.098, 9.652, 19.166], [3.025, 0.72, 20.757], [2.629, 7.373, 17.637], [5.71, 4.356, 23.215], [9.55, 9.602, 22.732], [5.086, 4.338, 21.01], [2.727, 5.571, 19.515], [1.576, 2.608, 22.927], [5.711, 7.854, 23.216], [8.042, 5.2, 13.222], [6.702, 7.674, 19.146], [7.454, 5.891, 20.116], [4.778, 9.15, 14.801], [10.787, 8.179, 14.288], [10.172, 10.493, 14.789], [1.776, 10.377, 13.534], [7.936, 3.58, 16.938], [10.875, 6.341, 19.003], [10.666, 2.372, 18.946], [10.325, 1.713, 13.358], [3.671, 5.675, 17.586], [4.384, 6.758, 16.113], [5.14, 4.439, 17.539], [7.523, 7.554, 14.86], [8.563, 8.158, 19.821], [6.769, 0.907, 18.766], [8.304, 0.872, 17.19], [8.124, 2.227, 13.689], [5.46, 6.222, 12.833], [8.822, 8.836, 13.617], [4.026, 2.345, 16.688], [10.78, 0.936, 21.091], [7.46, 10.289, 14.807], [6.436, 6.81, 16.072], [2.396, 1.458, 17.459], [5.687, 0.259, 14.718], [5.977, 8.319, 17.243], [8.199, 2.134, 15.853], [2.085, 9.424, 15.932]]}, "run_times": ["melt and quench of 2 cells with the learned potential PET-MAD, 64 runs (170 atoms): 2,594 to 6,460 s each on 4 vCPUs (AMD EPYC, Intel Xeon).", "r²SCAN relaxation, 128 runs (170 atoms): 470 to 13,228 s each on 16 vCPUs (AMD EPYC, Intel Xeon).", "HSE06 single point, 4 runs (170 atoms): 803 to 1,091 s each on 16 vCPUs (AMD EPYC)."]}